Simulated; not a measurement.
{"formula": "UAsS", "space_group": "P4/nmm", "property": "band gap", "method": {"name": "HSE06, without phonons or spin–orbit coupling", "program": "dft", "known_error": "In our tests HSE06 left no gap in two magnets that are measured to have one of about 1 eV or more."}, "notes": ["The calculation keeps the crystal's symmetry, so it could miss a gap that needs orbitals or charges to order, or atoms to pair.", "The remaining notes are on the crystal's structure and ground state.", "A partly filled 5f shell has several states in r²SCAN, and a calculation can end in one that is up to 0.1 eV per atom above the lowest, with another gap and another ranking of the magnetic orders. In our tests, r²SCAN's volumes for metals with moments on uranium ran from 4% too small to 7% too large.", "DFT can miss strong correlation in the 5f bands of uranium, so the real states at the Fermi level may be quite different.", "r²SCAN can give a metal moments that are too large, or that the real one lacks, and can choose the wrong order."], "caution": "The crystal's structure or ground state is in some doubt; see the notes after the results.", "values": {"band_gap_eV": 0.0}, "measured": ["Measured: band gap 0 eV (a metal, no gap)."], "structure": {"origin_choice": 2, "cell": {"a": 3.907, "c": 8.424}, "sites": [["U", "2c", 0.25, 0.25, 0.2828], ["As", "2a", 0.75, 0.25, 0], ["S", "2c", 0.25, 0.25, 0.6292]], "relaxed_in": "r²SCAN", "starting_structure": "a measured one from the Crystallography Open Database"}, "ground_state": {"method": "r²SCAN", "program": "dft", "energy_above_hull_meV_per_atom": 0, "band_gap_eV": 0.0, "band_gap_with_spin_orbit_eV": 0.0, "magnetic_order": "ferromagnetic", "kind_of_order_is_decided_in_this_method": false}, "notes_on_the_results": {"notes": ["Neither spin has a gap at the Fermi level in HSE06.", "The remaining notes are on the crystal's structure and ground state.", "Its volume ends 5% larger than in the measured structure from which it began, which is beyond the usual error.", "The ground state's moments on uranium are the spins alone, without the orbital moments that spin–orbit coupling brings. The real moments on uranium, and their order, may be quite different, and in many such metals they vanish.", "The magnetic order is undecided, since the lowest states are too close to rank with confidence."]}, "run_times": {"this_property": ["HSE06 single point with band energies, 4 runs (6 atoms, 128 k-points, bands at 7 k-points, spin-polarised): 3.1 to 3.6 min each on 16 vCPUs (AMD EPYC), summing to 13 min.", "PBEsol+U single point, 3 runs (6 atoms, 18 k-points, spin-polarised): 6 to 9 s each on 4 vCPUs, summing to 22 s.", "PBEsol+U search for the lowest filling of the orbitals (6 atoms, 18 k-points, spin-polarised, light settings): 28 s on 4 vCPUs (Intel Xeon).", "Together these used 3.5 vCPU-hours."]}}